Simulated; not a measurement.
{"formula": "Mo4GaGeC2", "space_group": "P-6m2", "property": "orbital make-up of the electronic states", "method": {"name": "r²SCAN, with Löwdin's projections of the states", "program": "our DFT code", "known_error": "In our tests on 61 crystals, our DFT code and VASP agreed within 0.05 eV on a centre and 1 point on a share nine times in ten, but another choice of orbitals often changes a share by 10 to 60% of itself, and typically moves a centre by 0.1 eV, or by 0.3 for an early metal's d and 0.7 for a metal's p."}, "notes": ["Our DFT code projects the states on free atoms' orbitals, made orthogonal by Löwdin's method, and our own script averages over energy, so counts and shares are approximate.", "A shell's centre is the mean energy of the middle 80% of its filled states, over all its element's atoms, and its marks are the means around their 10% and 90% points. Its count includes its share of the bonds, so a formally empty shell has one too.", "Energies are from the Fermi level, and states are counted down to −17 eV. A shell may have gaps between its marks, so its centre is a mean and needn't be a level. Weight in a distant band can pull a mark far out, and the centre too.", "Densities of states are of both spins, and are converged to about 5%, except beside narrow peaks and in dips. Those at the Fermi level are averaged over about 0.1 eV, so beside a steep edge they take in its tail.", "The rest of the states lies in shells that aren't named, such as most elements' outer s, or in no orbital, as between the atoms. Most metals' empty p shells aren't projected on, so their neighbours' counts and shares take in part of that weight."], "structure": {"cell": {"a": 3.103, "c": 12.739}, "sites": [["Mo", "2g", 0, 0, 0.3435], ["Mo", "2h", "1/3", "2/3", 0.1653], ["Ga", "1a", 0, 0, 0], ["Ge", "1d", "1/3", "2/3", 0.5], ["C", "2i", "2/3", "1/3", 0.253]], "relaxed_in": "r²SCAN", "starting_structure": "a calculated one from the Open Quantum Materials Database"}, "values": {"filled_shells": {"Mo 4d": {"electrons_per_atom": 5.2, "centre_eV": -3.63, "lower_mark_eV": -8.2, "upper_mark_eV": -0.6}, "Ga 4s": {"electrons_per_atom": 1.1, "centre_eV": -6.8, "lower_mark_eV": -9.3, "upper_mark_eV": -3.5}, "Ga 4p": {"electrons_per_atom": 2.1, "centre_eV": -3.54, "lower_mark_eV": -7.8, "upper_mark_eV": -1.3}, "Ge 4s": {"electrons_per_atom": 1.4, "centre_eV": -9.33, "lower_mark_eV": -11.5, "upper_mark_eV": -4.5}, "Ge 4p": {"electrons_per_atom": 2.7, "centre_eV": -3.99, "lower_mark_eV": -8.0, "upper_mark_eV": -1.3}, "C 2p": {"electrons_per_atom": 3.1, "centre_eV": -5.75, "lower_mark_eV": -7.1, "upper_mark_eV": -3.7}}, "states_at_the_fermi_level_per_eV_per_atom": 0.51, "mean_states_per_eV_per_atom_in_ranges_from_the_fermi_level": {"−1.5 to 0 eV": 0.47, "−0.3 to 0 eV": 0.49, "0 to 0.3 eV": 0.56, "0 to 1.5 eV": 0.74}, "shares_at_the_fermi_level_percent": {"Mo 4d": 80, "C 2p": 5, "Ge 4p": 5, "Ga 4p": 4, "Ga 4s": 2, "Ge 4s": 1, "the rest": 3}, "states_at_the_fermi_level_per_eV_per_atom_of_its_element": {"Mo 4d": 0.81, "Ga 4s": 0.068, "Ga 4p": 0.18, "Ge 4s": 0.042, "Ge 4p": 0.19, "C 2p": 0.11}}, "ground_state": {"method": "r²SCAN", "program": "our DFT code", "energy_above_hull_meV_per_atom": 72, "magnetic_order": "none"}, "notes_on_the_results": {"notes": ["Within 1.5 eV of the Fermi level the density of states, per eV and atom and averaged over about 0.1 eV, is highest (1.00) at +0.95 eV. Within 1.5 eV of the Fermi level it is lowest (0.33) at −1.10 eV."]}, "run_times": {"this_property": ["Our DFT code, r²SCAN single point with density of states (8 atoms, 507 k-points, 3,456-point k-mesh for the density of states): 45 s on 4 vCPUs (AMD EPYC)."]}}